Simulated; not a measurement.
{"material": "amorphous Fe₇₁B₁₈Mo₁₁", "nominal_atomic_percent": {"B": 18.0, "Fe": 71.0, "Mo": 11.0}, "how_its_cells_were_made": "The learned potential PET-OMat-S 1.0 cooled 4 melts of about 100 atoms (starting temperature 3000 to 3300 K) at 83 to 90 K/ps, with its pressure corrected to DFT's, to 45% of their starting temperature, and then to 300 K in a few ps. VASP, in r²SCAN at one k-point, with collinear spin from a ferromagnetic start, then relaxed each glass's atoms and volume at 0 K. So fast a quench leaves more disorder than a real glass has, and the composition may really crystallise or unmix.", "cell": "Number 2 of 4. One cell's values scatter about the glass's.", "atoms_in_the_cell": {"B": 18, "Fe": 71, "Mo": 11}, "structure": {"method": "A learned potential's quench, relaxed in r²SCAN by VASP.", "cubic_cell_side_angstrom": 10.386, "positions_angstrom": {"B": [[9.28, 6.45, 6.07], [7.78, 2.75, 4.53], [7.79, 5.78, 3.27], [4.59, 9.73, 3.24], [6.2, 6.47, 3.46], [6.3, 5.76, 7.14], [9.91, 8.49, 7.86], [8.08, 10.2, 2.52], [3.29, 8.73, 9.73], [1.74, 4.64, 7.88], [1.17, 8.02, 2.75], [0.34, 0.94, 3.4], [8.51, 3.36, 8.59], [1.88, 4.32, 0.89], [1.01, 1.47, 10.36], [3.12, 10.38, 3.94], [4.41, 3.01, 9.56], [10.28, 7.67, 1.63]], "Fe": [[9.97, 9.36, 2.92], [5.36, 7.85, 6.92], [5.25, 8.07, 4.37], [2.34, 3.1, 6.53], [4.01, 7.25, 0.6], [0.75, 7.51, 6.19], [8.67, 0.01, 7.01], [3.1, 8.44, 5.9], [5.84, 6.25, 9.16], [7.29, 6.52, 5.31], [6.4, 10.34, 3.56], [8.76, 0.56, 4.4], [6.59, 1.38, 5.57], [0.37, 1.5, 5.76], [0.86, 4.54, 3.05], [2.63, 0.24, 9.81], [4.52, 1.94, 7.48], [9.51, 1.5, 8.74], [1.9, 5.79, 9.61], [8.63, 4.59, 4.72], [8.32, 4.96, 7.24], [9.85, 2.74, 3.84], [4.12, 9.91, 1.09], [3.27, 2.08, 0.84], [0.86, 9.82, 7.0], [6.26, 3.84, 9.0], [1.54, 1.38, 8.09], [7.89, 10.09, 9.35], [9.82, 7.61, 9.82], [3.53, 3.87, 2.41], [7.09, 1.84, 8.01], [5.64, 2.88, 1.1], [2.5, 6.14, 6.74], [8.79, 9.08, 0.98], [3.65, 9.79, 7.83], [7.79, 8.28, 3.51], [2.17, 1.97, 3.92], [6.43, 3.79, 6.27], [2.17, 6.8, 4.28], [4.4, 2.77, 5.15], [7.27, 7.73, 10.2], [0.1, 3.42, 7.71], [0.06, 5.71, 0.91], [1.63, 8.33, 0.58], [7.02, 9.17, 5.62], [4.0, 4.8, 0.15], [6.12, 10.12, 7.57], [2.17, 6.2, 1.85], [3.74, 7.09, 8.53], [9.3, 8.62, 5.47], [0.2, 9.99, 9.63], [4.77, 10.22, 5.48], [8.42, 6.8, 1.61], [5.31, 1.1, 9.61], [1.27, 9.49, 4.48], [8.74, 2.6, 6.35], [7.74, 2.47, 0.03], [7.35, 1.95, 2.69], [2.68, 0.73, 5.93], [1.61, 8.13, 8.44], [10.37, 6.11, 8.04], [1.84, 0.12, 2.05], [2.33, 3.21, 9.33], [1.12, 2.54, 1.88], [4.55, 1.46, 2.99], [3.17, 8.44, 2.83], [5.39, 8.86, 9.46], [8.66, 4.07, 2.08], [2.85, 4.51, 4.56], [6.69, 0.22, 0.96], [4.24, 6.16, 2.88]], "Mo": [[4.15, 4.58, 7.78], [6.14, 4.16, 3.64], [9.93, 6.7, 3.77], [0.47, 4.85, 5.71], [5.94, 8.14, 1.85], [7.88, 7.56, 7.73], [8.32, 5.32, 9.82], [9.5, 1.14, 1.33], [4.73, 5.8, 5.45], [10.28, 3.5, 10.18], [6.23, 5.43, 1.27]]}}, "density": {"method": "The volume that VASP's r²SCAN gave after the learned potential's quench.", "known_error": "Against 31 measured amorphous metals it was 3% high on average, and its root-mean-square error in a change was 9%.", "g_per_cm3": 7.73}}